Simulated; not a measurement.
{"film": "amorphous In–Ga–Zn oxide (In:Ga:Zn = 1:3:2)", "defect": "one added H", "method": "Plane-wave PAW DFT in VASP 6.6.1, with the potentials In_d, Ga_d_GW, Zn, O and H, at 450 eV, in a periodic amorphous cell of about 72 metal atoms, made self-consistent at the one k-point (¼, ¼, ¼). Each run begins with a rough one in PBEsol, which in a charged cell gives a BRMIX warning, as it starts from neutral atoms. Every run is a single point at a structure that r²SCAN relaxed in our DFT code, in a cell that a learned potential had quenched. A defect's structure is a minimum from a search about one site. It needn't be the lowest there, nor its charge the stable one. The cell has one defect for about 100 O, and a uniform background cancels any charge. Its O are matched to the perfect film's by the least movement, which also names any vacant site, and a distance from the defect is from the nearest of that site and its H. r²SCAN and LAK are meta-GGAs, and HSE06 is a screened hybrid. A shift is a core electron's binding energy, as XPS sees it, less its element's mean in the perfect cell. An initial-state shift has no hole, and is that of the depth of r²SCAN's 1s level, for the metals too. A shift with the hole comes from the cost in total energy of taking an electron from one atom's O 1s, In 3d, Ga 2p or Zn 2p shell and out of the cell, while the valence electrons relax, without spin, and the atoms and the other core electrons are held. That cost less the 1s level's depth is set against its mean over eight O, or two atoms of that metal, drawn at random from the perfect cell, and the difference is added to the initial-state shift. A defect's cell is aligned with the perfect one on the levels of the half of the atoms that lie furthest from the defect. The atoms described are any hydroxyl's O, the nearest metal to any H on metal and, where electrons are trapped, the nearby metal or pair of metals whose spheres gain most s electrons in r²SCAN. Beside an H, those must also match the metals that hold the electrons in our DFT code. If that leaves no O or no metal, the most changed one is added, which is that within 4 Å whose 1s level the defect moves most, up or down. In, Ga and Zn count as bonded to O within 2.65, 2.35 and 2.5 Å, and to H within 2.45, 2.2 and 2.25, and H to O within 1.3.", "film's_making": "The film is modelled by 8 cubic, periodic and stoichiometric cells of 168 atoms, with no surface and no hydrogen of their own. A learned potential cooled each from a melt, at 10 K/ps from 1,900 to 700 K, at no pressure. r²SCAN relaxed the cells to zero pressure, though a cube keeps a shear stress of about 1 GPa, and aged them: it put a vacancy (neutral, and +2) or a proton at each O, or a hydride beside each metal atom, relaxed, undid that and relaxed again, and kept any form that was over 0.04 eV lower with no O–O or metal–metal bond. A wider search can still find lower ones. A sputtered or ALD film isn't made so, and its structure may differ.", "known_errors": "An initial-state shift can have the wrong sign beside a defect: in our first 450 or so defects, r²SCAN's hole added 0.4 to 1.0 eV at a hydroxyl, and took 0.3 to 1.0 eV from a metal with trapped electrons, 0.2 ± 0.1 from a hydride's metal and 0.1 ± 0.2 from an O beside a vacancy. Beside a charged defect that was alone, with no free carriers, the shifts would be roughly 0.2 eV higher for each positive charge and lower for each negative one, which can be 100% of them, and that isn't added. The few drawn atoms leave the zero of the shifts with a hole unsure by about 0.04 eV, or 8% of a shift of 0.5 eV. In five defects' cells, a cutoff of 600 eV or four k-points moved r²SCAN's shifts by at most 0.01 eV, or 2% of their mean size. Between gases, such shifts were within about 5% of those of PySCF with all electrons, though each metal had only two or three gases. No larger cell was tried, and no second code has repeated a film.", "lab_check": "Against hydroxyls' measured O 1s shifts in eight crystalline hydroxides and oxyhydroxides, r²SCAN's were 14% (0.16 eV) off on average, mostly too small, which passes our bar of 25%. LAK's and HSE06's were 12% off. In amorphous InGaZnO₄, ZnGa₂O₄ and ZnAl₂O₄, seven separations of O 1s from a metal's line, less the same in that metal's own oxide, were 92% (0.23 eV) off in r²SCAN, which misses that bar, though the sources themselves scatter by 0.1 to 0.3 eV. The shifts of metal–metal bonds in GaSe and InSe had the right sign and were 33% too small, but are too few for a test. No shift at a vacancy or a hydride was checked.", "series": "XPS shifts: added H atoms in amorphous In–Ga–Zn oxide (In:Ga:Zn = 1:3:2)", "cell": {"name": "cell 5, site 165", "atoms_with_no_defect": "In12 Ga36 Zn24 O96", "side_Å": 12.89, "film's_density_g/cm³": 5.48}, "charge": "−1", "hydrogen_is": "H on metal", "atoms_within_4_Å_of_the_defect_or_described_below,_by_their_numbers_in_this_cell,_xyz_in_Å": "H 168: 0.00 0.00 0.00; Ga 29: -1.49 -0.20 0.48; Ga 44: 0.24 2.25 -0.95; O 144: -0.54 2.36 0.75; O 142: -0.61 1.14 -2.28; O 116: -1.85 -1.89 -0.17; O 117: -1.41 -0.04 2.36; Zn 71: -0.02 1.43 2.40; Zn 68: -0.70 -2.22 -1.71; O 165: 2.06 1.90 -0.87; O 152: 1.80 0.63 2.33; O 100: -2.92 0.65 -0.41; O 154: 0.88 -2.41 1.84; O 162: 0.55 -1.34 -2.98; Zn 58: 2.85 1.60 0.87; Ga 25: -2.46 0.96 -2.17; Zn 53: -0.66 -1.87 2.85; O 95: 1.01 -3.14 -1.15; O 140: 3.13 -0.70 -1.47; In 6: 2.71 -1.24 2.15; Ga 32: 2.15 -2.05 -2.18; Ga 41: 0.32 0.31 -3.72; Ga 36: 2.95 0.94 -2.23; Ga 33: 0.72 -3.72 0.56", "about_this_form": ["This form came from a search for H on metal, which usually isn't the lowest at this charge: in r²SCAN a hydroxyl beside a metal–metal bond is often lower.", "The film doesn't go back once this defect is undone, so its changes include a lasting rearrangement."], "atoms": [{"line": "O 1s of atom 117", "is": "the most changed O within 4 Å", "neighbours_(and_how_many_O_each_metal_has)": "Ga at 1.89 Å (3 O), Zn at 2.02 Å (4 O), Zn at 2.04 Å (4 O), In at 2.26 Å (6 O)", "from_the_defect_Å": 2.75, "in_the_perfect_film": "Ga at 1.83 Å (4 O), Zn at 2.03 Å (4 O), Zn at 2.06 Å (4 O), In at 2.30 Å (6 O)", "moved_from_there_Å": 0.09, "initial-state_shift_in_r²SCAN_eV": 0.06, "of_which_the_change_from_the_perfect_film_eV": -0.4, "shift_with_the_hole_eV": {"r²SCAN": -0.04, "LAK": -0.04, "HSE06": -0.04}}, {"line": "Ga 2p of atom 29", "is": "the nearest metal to an H on metal", "neighbours": "O at 1.85, 1.88 and 1.89 Å; H at 1.58 Å; nearest metal Zn at 2.91 Å", "from_the_defect_Å": 1.58, "in_the_perfect_film": "O at 1.82, 1.83, 1.83 and 1.99 Å; nearest metal Zn at 2.70 Å", "moved_from_there_Å": 1.04, "initial-state_shift_in_r²SCAN_eV": -0.36, "of_which_the_change_from_the_perfect_film_eV": -0.58, "shift_with_the_hole_eV": {"r²SCAN": -0.52, "LAK": -0.5, "HSE06": -0.57}}], "other_atoms_within_4_Å": {"columns": "the atom (and its neighbours), its distance from the defect in Å, its initial-state shift in r²SCAN, and the change in that from the perfect film, in eV", "rows": ["Ga 44 (4 O) 2.45 -0.22 0.09", "O 144 (InGaZn) 2.53 -0.28 -0.05", "O 142 (Ga3) 2.62 0.15 -0.17", "O 116 (GaZn2) 2.65 -0.77 -0.39", "Zn 71 (4 O) 2.79 0.01 0.05", "Zn 68 (4 O) 2.88 -0.40 -0.06", "O 165 (Ga2Zn) 2.93 0.19 -0.02", "O 152 (InZn3) 3.01 -0.01 0.08", "O 100 (InGa2) 3.02 -0.05 -0.24", "O 154 (InGaZn) 3.16 -0.08 0.01", "O 162 (Ga2Zn) 3.31 -0.61 -0.09", "Zn 58 (4 O) 3.38 -0.04 0.04", "Ga 25 (4 O) 3.42 -0.05 -0.11", "Zn 53 (4 O) 3.47 0.08 -0.12", "O 95 (Ga2Zn) 3.49 -0.26 0.00", "O 140 (Ga2) 3.53 -0.86 -0.07", "In 6 (5 O) 3.68 0.35 0.12", "Ga 32 (4 O) 3.68 -0.43 -0.18", "Ga 41 (4 O) 3.75 -0.21 -0.06", "Ga 36 (4 O) 3.81 -0.27 -0.02", "Ga 33 (4 O) 3.83 0.03 -0.03"]}, "initial-state_shifts_in_r²SCAN_of_the_cell's_96_O": {"mean_change_from_the_perfect_film_of_the_11_within_4_Å_eV": -0.12, "greatest_eV": {"here": 0.92, "at_the_same_sites_in_the_perfect_film": 1.03}, "number_over_+0.8_eV": {"here": 2, "at_the_same_sites_in_the_perfect_film": 2}}, "rough_addition_to_the_shifts_beside_the_defect_if_it_were_alone,_with_no_background_or_free_carriers,_as_a_point_charge_in_the_film's_calculated_static_permittivity_eV": -0.23, "mean_seconds_for_one_hole_on_16_vCPUs,_with_the_last_two_starting_from_r²SCAN's_orbitals": {"the start in PBEsol": 270, "r²SCAN": 450, "LAK": 429, "HSE06": 2568}, "run_times": ["r²SCAN ground state, with core levels and field gradients, in VASP, 2 runs (168 to 169 atoms): 504 to 644 s each on 16 vCPUs (Intel Xeon).", "single points with a core hole in r²SCAN, then LAK, then HSE06, in VASP, 2 runs (169 atoms): 3,657 to 3,779 s each on 16 vCPUs (Intel Xeon).", "LAK ground state, with core levels and field gradients, in VASP (169 atoms): 681 s on 16 vCPUs (Intel Xeon).", "HSE06 ground state, with core levels and field gradients, in VASP (169 atoms): 4,292 s on 16 vCPUs (Intel Xeon)."]}